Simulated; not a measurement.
{"formula": "CsRb2KAu4", "space_group": "R-3m", "property": "relaxed structure and formation energy", "method": {"name": "r²SCAN", "program": "our DFT code", "known_error": "On alloys and other crystals with few anions or none in our tests, it missed measured formation enthalpies by 0.05 eV per atom and volumes by 1.5% on average. Its competing phases and elements may have used any of our builds. Put on one zero, their energies agreed within 0.13 meV per atom in nine of ten, but about one magnetic run in fifty ended in another state."}, "notes": ["A learned potential took the relaxation's first steps, and DFT finished it. No distortion of lower symmetry was looked for, except any that an order of spins or orbitals brings, so the crystal may be unstable against one.", "The values with spin–orbit coupling rest on a further run, with no atom moved. All the others leave it out. In our tests on six compounds, our DFT code and VASP differed by 0.01 eV per atom on average in the coupling's effect on the formation energy.", "The hull is built from a list of measured and predicted phases of these elements, in the same method. Most of those were relaxed by a learned potential and then loosely by DFT, which in a few left the potential's cell as it was.", "In our tests the cohesive energies of 22 transition metals missed by 0.4 eV per atom on average, and a compound carries its elements' errors in proportion.", "A label such as Au1 counts that element's sites, in the structure's order.", "Our list of phases has no other structure of this formula, so none was compared.", "In an intermetallic compound, boride, carbide or silicide of a transition metal, the gap in r²SCAN can be too wide as well as too narrow."], "caution": "Some of these results are doubtful; see the notes after them.", "structure": {"cell": {"a": 5.797, "c": 28.512}, "sites": [["Cs", "3a", 0, 0, 0], ["Rb", "6c", 0, 0, 0.2495], ["K", "3b", 0, 0, 0.5], ["Au", "6c", 0, 0, 0.1286], ["Au", "6c", 0, 0, 0.38]], "relaxed_in": "r²SCAN", "before_relaxation": {"source": "a calculated one from the Alexandria database", "space_group": "R-3m", "cell": {"a": 5.897, "c": 29.075}, "sites": [["Cs", "3a", 0, 0, 0], ["Rb", "6c", 0, 0, 0.2488], ["K", "3b", 0, 0, 0.5], ["Au", "6c", 0, 0, 0.1285], ["Au", "6c", 0, 0, 0.38]]}}, "values": {"formation_energy_eV_per_atom": -0.309, "energy_above_hull_meV_per_atom": 30, "cohesive_energy_eV_per_atom": 2.4, "band_gap_eV": 0.6, "gap_is_direct": false, "least_direct_gap_eV": 1.82, "density_g_per_cm3": 6.79, "volume_Å3_per_atom": 34.57, "magnetic_order": "none", "formation_energy_with_spin_orbit_eV_per_atom": -0.248, "band_gap_with_spin_orbit_eV": 0.56, "least_direct_gap_with_spin_orbit_eV": 1.34, "dimensions_of_bonding": 3, "is_polar": false, "nearest_neighbours_Å": {"K–Au": 3.42, "Rb–Au": 3.45, "Cs–Au": 3.6}, "neighbours": {"Cs": "8 Au (6 at 3.60 and 2 at 3.67 Å) and 6 Rb at 4.11 Å", "Rb": "8 Au at 3.45 to 3.72 Å, 3 K at 4.10 Å and 3 Cs at 4.11 Å", "K": "8 Au (2 at 3.42 and 6 at 3.52 Å) and 6 Rb at 4.10 Å", "Au1": "4 Rb (1 at 3.45 and 3 at 3.58 Å), 3 K at 3.52 Å and 1 Cs at 3.67 Å", "Au2": "1 K at 3.42 Å, 4 Rb (3 at 3.51 and 1 at 3.72 Å) and 3 Cs at 3.60 Å"}, "shortest_distances_of_other_pairs_Å": {"Au–Au": 3.99}, "lowest_mixture_of_other_formulas": [{"formula": "RbAu", "space_group": "Cmcm", "share_of_atoms": 0.364, "formation_energy_eV_per_atom": -0.326, "structure_is_from": "Alexandria"}, {"formula": "Cs3Rb2Au4", "space_group": "P2_1/c", "share_of_atoms": 0.307, "formation_energy_eV_per_atom": -0.333, "structure_is_from": "our own calculations"}, {"formula": "K2Au3", "space_group": "Immm", "share_of_atoms": 0.227, "formation_energy_eV_per_atom": -0.369, "structure_is_from": "the Materials Project"}, {"formula": "Cs2K3Au4", "space_group": "P2_1/c", "share_of_atoms": 0.102, "formation_energy_eV_per_atom": -0.335, "structure_is_from": "Alexandria"}], "energy_above_that_mixture_meV_per_atom": 30}, "notes_on_the_results": {"notes": ["With a gap as narrow as this crystal's, r²SCAN can put the wrong valley lowest, as it does in Ge.", "The formation energy is relative to bcc Cs, bcc Rb, bcc K and fcc Au.", "The RbAu in the mixture lies 24 meV per atom below a measured form, which is in space group Pm-3m (COD 1517938).", "No moments survive from a start with parallel spins.", "The band gap is indirect, from Γ to the zone-boundary point k = (0, 0.5, 1). The least direct gap lies at Γ. Here k is in the reciprocal axes of the conventional cell."]}, "run_times": {"relaxation_and_ground_state": ["The learned potential PET-MAD, first guess at the structure, which DFT may not use (8 atoms): 10 s on 4 vCPUs (Intel Xeon).", "Our DFT code, r²SCAN single point, 4 runs (8 atoms): from 7 s (49 k-points) to 11 s (200 k-points) on 4 vCPUs, summing to 36 s.", "Our DFT code, r²SCAN relaxation (8 atoms, 64 k-points, 5 steps): 14 s on 4 vCPUs (Intel Xeon).", "Our DFT code, r²SCAN single point with band energies, 2 runs (8 atoms, 108 k-points): 15 s (bands at 8 k-points) and 47 s (bands at 69 k-points) on 4 vCPUs (Intel Xeon).", "Our DFT code, r²SCAN+SOC single point with band energies (8 atoms, 49 k-points, bands at 10 k-points): 9 s on 16 vCPUs (Intel Xeon).", "Together these used 11 vCPU-minutes."]}}